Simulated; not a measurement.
{"step": "Al(C2H5)2(CH3O)* → Al(C2H5)2* + CH3O*", "face": "D0₂₃-ZrAl₃(110)", "about": "Part of a network of reactions for the thermal atomic layer deposition of ZrAl3 on itself. The slab was cut from the crystal at rev-vdW-DF2's lattice (a = 4.007, c = 17.296 Å), and is 8.6 Å thick, with its lowest 57% of atoms held and Al outermost. In rev-vdW-DF2 it had the lowest surface energy of 26 endings of 5 low-index faces that aren't polar, each in its smallest cell, at chemical potentials midway between those of the film's equilibria with its two neighbouring solids. In rev-vdW-DF2's tests of this slab with Cl, CO and an adatom, a finer k-mesh than the energies' moved an energy of adsorption by up to 0.03 eV (1.9%), a wider cell (where the site was the same) by 0.01 eV (0.7%), and more held layers by 0.05 eV (3.6%), where the percentages are of those energies' mean size. The film is taken to be this form of the crystal, though it may grow in another, or be amorphous.", "method": "Plane-wave PAW DFT in our DFT code. rev-vdW-DF2 made the structures and vibrations, from starts that learned potentials proposed, and r²SCAN+rVV10, optB88-vdW and RPBE are single points on those structures. optB88-vdW is close kin to rev-vdW-DF2, so their agreement shows little, and RPBE has no dispersion, so it binds large fragments too weakly. A star marks what is adsorbed. Each fragment is alone in its cell on a clean face, where a film that grows is crowded and rough. Energies are electronic, with no zero-point energy unless they say so. The slab is Al66Zr18, with its lowest 48 atoms held, in a cell of 1.47 nm² by 27.5 Å, with a dipole correction. Its k-mesh is 2×2 shifted for structures and 3×3 shifted for energies, which are extrapolated from a Gaussian smearing of 0.2 eV. Each energy had a search for lower electronic states. rev-vdW-DF2's also tested for a magnet, and the other methods have spin only where it found one. Wavenumbers are with the slab held still, so by the reduced mass the stretch of a bond to one of its atoms is too low, by up to about half where that atom is much the lighter. Reactants and products are each at their lowest found, and apart, from runs that aren't among those timed here. Free molecules and solids were relaxed in rev-vdW-DF2 too, in cells and meshes of their own, and each method has one cutoff for them and the slab. Atoms count as bonded within 1.22 times the sum of their covalent radii plus 0.1 Å, and hollows of different stacking aren't told apart.", "search": "The learned potential PET-MAD began 18 scans and 40 guesses with the bonds half made, and refined the lowest, which it also tried at 24 other places. Another learned potential climbed from 32 copies of the lowest tops. DFT tried 3 of the lowest paths, and a lower one may exist. Moves between sites and conformers are taken to be faster than the step. One calculator jumped between all these structures, which is the likely cause of any warning on its trajectory's energy.", "known_errors": ["Against 15 barriers of small molecules on Ru, Rh, Ir and NiAl, derived from measurements (three are those of functionals that match molecular beams, one of them RPBE), the mean absolute error was 0.41 eV (46% of the mean size) in rev-vdW-DF2, 0.50 (55%) in r²SCAN+rVV10, 0.35 (39%) in optB88-vdW and 0.16 (18%) in RPBE. On average rev-vdW-DF2 put the 7 from the gas 0.56 eV (77%) too low, the 5 splittings on the surface 0.29 eV (31%) too low and the 3 recombinations 0.28 eV (22%) too high. In rev-vdW-DF2, 29 differences between them of over 0.2 eV (0.87 on average) were 58% off, and 86% had the right sign. So rev-vdW-DF2 missed our pass mark (0.2 eV and 25%, with differences under 50% off and 85% right in sign). RPBE met it. Trends between faces are barely tested. No measured case had a halogen, a precursor or a large ligand, or was on Mo or a silicide.", "In all 26 whole reactions that were checked against tabulated enthalpies (of metal halides, carbonyls and RuO₄), all four methods put the way from the gaseous precursor to the film too far uphill, by a mean 1.6 to 1.9 eV a molecule (47% to 57% of the mean size). Their spread doesn't show this error, and how it's shared among the steps is unknown.", "A random 162 steps were searched again on PET-MAD alone, about three times as hard and from another seed. In rev-vdW-DF2 its top was over 0.1 eV lower (about 14% of a typical barrier) in 24, and that much higher in 11. Only 10 of the lower ones were converged saddles that lead to the products, and those were at most 0.5 eV lower.", "As a test of the program alone, VASP made r²SCAN+rVV10 single points on the same structures for 1099 steps of smaller fragments without spin. Its barriers differed from our DFT code's by a mean 0.004 eV (0.6% of their mean size), and by at most 0.03."], "outcome": "The top is a saddle that was converged on DFT's forces, with a negative curvature along its mode. DFT relaxations from its two sides gave the structures before and after it. Those could stop at 0.05 eV/Å, so either may be a shelf and no true minimum.", "top_above_the_reactants_eV": {"rev-vdW-DF2": 0.51, "r²SCAN+rVV10": 0.57, "optB88-vdW": 0.54, "RPBE": 0.53, "range": "0.06 eV, 11% of their mean size (0.06 eV without RPBE)"}, "top_above_the_free_molecule_eV": {"rev-vdW-DF2": -1.57, "r²SCAN+rVV10": -1.71, "optB88-vdW": -1.55, "RPBE": -0.32, "range": "1.39 eV, 108% of their mean size (0.16 eV without RPBE)", "signs": "agree"}, "rates": {"about": "By transition-state theory, at kT/h over the highest in free energy of the top and the two sides, with no tunnelling, diffusion or count of equivalent paths. Where two fragments meet, a constant is per site, and is to be multiplied by both coverages. The adsorbate's atoms vibrate harmonically on a rigid slab, with imaginary modes and those under 50 cm⁻¹ raised to that, which understates the entropy of what is loosely bound.", "°C": [200, 300, 400], "forward": {"rev-vdW-DF2_zero_point_change_to_the_top_eV": -0.03, "rev-vdW-DF2_prefactor_over_the_top_at_300_°C_per_s": "2.8e+12", "log10_rate_constant_per_s": {"rev-vdW-DF2": [7.3, 8.2, 8.9], "r²SCAN+rVV10": [6.7, 7.7, 8.4], "optB88-vdW": [6.9, 7.9, 8.6], "RPBE": [7.0, 8.0, 8.7], "range": [0.6, 0.5, 0.5], "range_without_RPBE": [0.6, 0.5, 0.5]}}, "from_the_gas": {"about": "Of an ideal gas that is trapped at every collision, and then either leaves or takes this step, on 15 sites a nm².", "collisions_per_site_and_s_at_10_Pa": [7500.0, 6800.0, 6300.0], "log10_chance_per_collision": {"rev-vdW-DF2": [0.0, 0.0, 0.0], "r²SCAN+rVV10": [0.0, 0.0, 0.0], "optB88-vdW": [0.0, 0.0, 0.0], "RPBE": [-3.4, -3.9, -4.2], "range": [3.4, 3.9, 4.2], "range_without_RPBE": [0.0, 0.0, 0.0]}}}, "in_rev-vdW-DF2": {"apart": {"Al(C2H5)2(CH3O)*": "Al to 4 Al and 1 Zr; C to 1 Al; O to 1 Al", "CH3O*": "O to 2 Al"}, "along_the_path": {"before": {"eV_against_the_top_on_the_structures_mesh": -0.46, "parting_Al1–O20_Å": 1.9, "bonded": "Al to 2 Al and 1 Zr; C to 1 Al; O to 1 Al"}, "top": {"eV_against_the_top_on_the_structures_mesh": 0.0, "parting_Al1–O20_Å": 2.56, "bonded": "Al to 2 Al and 1 Zr; C to 1 Al; O to 1 Al"}, "after": {"eV_against_the_top_on_the_structures_mesh": -0.44, "parting_Al1–O20_Å": 3.72, "bonded": "Al to 3 Al and 1 Zr; C to 1 Al; O to 2 Al"}}, "at_the_top": {"bonds_to_the_slab_Å": {"Al1–Al(s)": [2.65, 2.81], "Al1–Zr(s)": [2.87], "C2–Al(s)": [2.3], "O20–Al(s)": [1.84]}, "own_bonds_Å": {"Al1–C2": 2.16, "C2–C5": 1.54, "Al1–C9": 2.0, "C9–C12": 1.54, "C16–O20": 1.44}, "bader_charge_e": -1.19, "bader_charges_e": {"Al1": 1.28, "C2": -0.83, "C5": 0.03, "C9": -0.63, "C12": 0.02, "C16": 0.46, "O20": -1.39}, "work_function_eV": {"clean": 4.21, "with_it": 3.81}, "d_band_centre_of_the_bonded_atoms_when_clean_eV": 1.24, "largest_move_of_a_slab_atom_Å": 0.17, "wavenumbers_cm-1": "169i 51 58 67 77 97 110 114 133 150 164 175 181 209 222 256 268 314 383 414 525 578 624 877 895 926 941 968 969 975 1130 1140 1158 1169 1206 1210 1357 1361 1371 1393 1414 1426 1433 1437 1442 1444 1451 2845 2895 2900 2905 2906 2913 2933 2959 2960 2964 2975 2991 2997", "structure_Å": "Al1 0.00 0.00 1.31; C2 -1.94 0.51 2.12; H3 -2.83 1.11 1.83; H4 -1.42 1.22 2.79; C5 -2.43 -0.72 2.89; H6 -2.96 -1.43 2.23; H7 -1.60 -1.28 3.34; H8 -3.13 -0.44 3.70; C9 1.09 0.30 2.95; H10 2.02 -0.30 2.89; H11 0.55 -0.07 3.84; C12 1.46 1.78 3.13; H13 2.06 2.15 2.28; H14 2.06 1.96 4.04; H15 0.57 2.42 3.20; C16 0.67 -3.20 2.68; H17 -0.15 -3.41 3.38; H18 1.16 -4.15 2.41; H19 1.41 -2.55 3.18; O20 0.14 -2.55 1.51; Zr(s) 0.57 0.22 -1.49; Al(s) 1.15 -2.21 0.00; Al(s) -2.08 0.75 -0.16"}}, "notes": ["Al(C2H5)2* has no energy, as it relaxed to Al(C2H5)* + C2H5*.", "No barrier was sought between the gas and its adsorbed state."], "run_times": ["a search for a fragment's poses with the learned potential PET-MAD (104 atoms): 1,505 s on 16 vCPUs (Intel Xeon).", "a search for a step's saddles with the learned potential PET-MAD (104 atoms): 1,335 s on 16 vCPUs (AMD EPYC).", "rev-vdW-DF2 search for a saddle and its ends in our DFT code, with the learned potential PET-MAD choosing the steps, 2 runs (104 atoms): 122 to 1,209 s each on 16 vCPUs (AMD EPYC, Intel Xeon).", "rev-vdW-DF2 relaxation of a slab in our DFT code (84 atoms): 34 s on 16 vCPUs (Intel Xeon).", "rev-vdW-DF2 single point on a slab in our DFT code, with a search for lower electronic states, 3 runs (84 to 104 atoms): 20 to 343 s each on 16 vCPUs (AMD EPYC).", "r²SCAN+rVV10 single point on a slab in our DFT code, with a search for lower electronic states, 2 runs (84 to 104 atoms): 112 to 313 s each on 16 vCPUs (AMD EPYC, Intel Xeon).", "optB88-vdW single point on a slab in our DFT code, with a search for lower electronic states, 2 runs (84 to 104 atoms): 51 to 71 s each on 16 vCPUs (AMD EPYC).", "RPBE single point on a slab in our DFT code, with a search for lower electronic states, 2 runs (84 to 104 atoms): 30 to 42 s each on 16 vCPUs (AMD EPYC).", "searches for saddles and their ends with a learned potential, and not DFT (104 atoms): 26 s on one shared H100.", "rev-vdW-DF2 force constants of an adsorbate by finite differences in our DFT code, 4 runs (104 atoms): 553 to 1,211 s each on 16 vCPUs (Intel Xeon)."]}